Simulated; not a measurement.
{"formula": "Rb3NaFe2Cl8", "space_group": "C2/m", "property": "electric field gradients and quadrupole couplings", "method": {"name": "r²SCAN+U+rVV10 (U = 2.5 eV on Fe)", "program": "dft", "known_error": "In our tests on 74 crystals, none a known magnet or with a U, 83 quadrupole couplings lay typically 10% from the measured ones, but small ones can be far off, and in four salts with nearly degenerate d orbitals Fe's Mössbauer splittings were mostly 1.6 to 3 times too large."}, "notes": ["The gradients are for atoms at rest. Vzz is the tensor's principal value of largest size. A coupling is the size of eQVzz/h, for the isotope's tabulated quadrupole moment Q (Stone, IAEA, INDC(NDS)-0833, 2021). A site's number counts its element's sites in the structure's order.", "The gradients are those of the magnetic state, whose order, uneven filling of the orbitals or slight distortion can give a site a gradient or an asymmetry that the structure's symmetry forbids. Where it makes a site's atoms differ, the largest is given. An NQR line leaves out the hyperfine field of that order, which would split it.", "The remaining notes are on the crystal's structure and ground state.", "In our tests on five chlorides and bromides, the gap in r²SCAN with a U was up to 1.5 eV too narrow.", "r²SCAN+U+rVV10 can choose the wrong magnetic order, or give one to a crystal that really has none.", "With a U, an order of the d orbitals can distort a crystal far more than it really does."], "caution": "The crystal's structure or ground state is in some doubt; see the notes after the results.", "structure": {"cell": {"a": 12.476, "b": 7.174, "c": 9.085, "beta": 91.18}, "sites": [["Rb", "2a", 0, 0, 0], ["Rb", "4i", 0.3402, 0, 0.6175], ["Na", "2c", 0, 0, 0.5], ["Fe", "4i", 0.3303, 0, 0.1954], ["Cl", "4i", 0.1714, 0, 0.3282], ["Cl", "4i", 0.2907, 0, 0.9528], ["Cl", "8j", 0.0748, 0.2542, 0.698]], "relaxed_in": "r²SCAN+U+rVV10 (U = 2.5 eV on Fe)", "starting_structure": "a calculated one from the Alexandria database"}, "values": {"sites": {"Rb1": {"Vzz_1e21_V_per_m2": -3.42, "asymmetry": 0.56, "isotope": "87Rb", "quadrupole_coupling_size_MHz": 11.1, "highest_NQR_line_MHz": 5.81}, "Rb2": {"Vzz_1e21_V_per_m2": -2.43, "asymmetry": 0.12, "isotope": "87Rb", "quadrupole_coupling_size_MHz": 7.85, "highest_NQR_line_MHz": 3.94}, "Na": {"Vzz_1e21_V_per_m2": -0.34, "asymmetry": 0.29, "isotope": "23Na", "quadrupole_coupling_size_MHz": 0.859, "highest_NQR_line_MHz": 0.435}, "Fe": {"Vzz_1e21_V_per_m2": 17.4, "asymmetry": 0.06}, "Cl1": {"Vzz_1e21_V_per_m2": 6.85, "asymmetry": 0.2, "Vzz_axis": "towards a neighbouring Fe", "isotope": "35Cl", "quadrupole_coupling_size_MHz": 13.5, "highest_NQR_line_MHz": 6.81}, "Cl2": {"Vzz_1e21_V_per_m2": 7.95, "asymmetry": 0.35, "Vzz_axis": "towards a neighbouring Fe", "isotope": "35Cl", "quadrupole_coupling_size_MHz": 15.7, "highest_NQR_line_MHz": 8.01}, "Cl3": {"Vzz_1e21_V_per_m2": 6.89, "asymmetry": 0.15, "Vzz_axis": "towards a neighbouring Fe", "isotope": "35Cl", "quadrupole_coupling_size_MHz": 13.6, "highest_NQR_line_MHz": 6.83}}}, "ground_state": {"method": "r²SCAN+U+rVV10", "program": "dft", "energy_above_hull_meV_per_atom": 54, "magnetic_order": "antiferromagnetic"}, "notes_on_the_results": {"notes": ["By Löwdin's projections, Cl1's p orbital along the axis of Vzz holds 1.84 electrons, and the two across it 1.95 each on average; Cl2's p orbital along the axis of Vzz holds 1.81 electrons, and the two across it 1.95 each on average; Cl3's p orbital along the axis of Vzz holds 1.83 electrons, and the two across it 1.94 each on average. These counts move charge from anions to cations, so they compare only between sites with like neighbours, and to about 0.03 electron. In our tests an imbalance of under 0.2 electron followed the gradient poorly.", "The remaining notes are on the crystal's structure and ground state.", "The crystal's relaxation began in space group P-3m1 with 14 atoms in the primitive cell, and didn't keep that symmetry.", "The electrons with a U may settle in several states, and this is the lowest that a search found in this cell."]}, "run_times": {"this_property": ["r²SCAN+U+rVV10 single point with electric field gradients (28 atoms, 48 k-points, spin-polarised): 49 s on 16 vCPUs (Intel Xeon).", "r²SCAN+U+rVV10 single point (28 atoms, 48 k-points, spin-polarised): 59 s on 16 vCPUs (Intel Xeon).", "Together these used 29 vCPU-minutes."]}}